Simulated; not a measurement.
{"formula": "Cu2NiF5", "space_group": "Cmcm", "property": "magnetic ground state among collinear orders", "method": {"name": "r²SCAN+U (U = 3 eV on Cu and 2.4 eV on Ni)", "program": "dft", "known_error": "On oxides and halides with a U in our tests, it told rightly whether a magnet has a net moment or is an antiferromagnet in 158 of 184, missed measured ordered moments by 0.3 μB on average, and gave an order to 10 of 11 that really have none. Its competing phases and elements may have used one too. Put on one zero, their energies agreed within 0.13 meV per atom in nine of ten, but about one magnetic run in fifty ended in another state."}, "notes": ["The moments are spins alone, and a site's is that within a sphere whose radius is about 0.4 of its atom's shortest bond.", "A label such as F1 counts that element's sites, in the structure's order."], "caution": "Some of these results are doubtful; see the notes after them.", "structure": {"cell": {"a": 3.996, "b": 10.244, "c": 10.014}, "sites": [["Cu", "8f", 0, 0.1356, 0.0771], ["Ni", "4c", 0, 0.7955, 0.25], ["F", "4c", 0, 0.2526, 0.25], ["F", "8f", 0, 0.0721, 0.6114], ["F", "8f", 0, 0.3369, 0.5967]], "relaxed_in": "r²SCAN+U (U = 3 eV on Cu and 2.4 eV on Ni)", "starting_structure": "a calculated one from the Alexandria database"}, "values": {"magnetic_order": "ferromagnetic", "kind_of_order_is_decided_in_this_method": false, "net_moment_μB_per_formula_unit": 3.0, "magnetisation_T": 0.34, "site_moments_μB": {"Cu": 0.42, "Ni": 1.73, "F1": 0.08, "F2": 0.06, "F3": 0.07}, "spin_polarisation_at_fermi_level_percent": -100, "whole_band_gap_of_the_insulating_spin_eV": 3.36, "list_of_orders": [{"order": "spins opposed in none of the Cu–Ni pairs at 3.11 Å, none of the Cu–Cu pairs at 3.18 Å, all of the Cu–Ni pairs at 3.35 Å, all at 3.89 Å, none of the Cu–Cu pairs at 4.00 Å and none of the Ni–Ni pairs at 4.00 Å", "energy_meV_per_magnetic_atom": -0.4}, {"order": "spins opposed in 1/4 of the Cu–Ni pairs at 3.11 Å, half of the Cu–Cu pairs at 3.18 Å, 3/4 of the Cu–Ni pairs at 3.35 Å, 1/4 at 3.89 Å, none of the Cu–Cu pairs at 4.00 Å and none of the Ni–Ni pairs at 4.00 Å", "energy_meV_per_magnetic_atom": -0.4}, {"order": "spins opposed in half of the Cu–Ni pairs at 3.11 Å, none of the Cu–Cu pairs at 3.18 Å, half of the Cu–Ni pairs at 3.35 Å, half at 3.89 Å, none of the Cu–Cu pairs at 4.00 Å and none of the Ni–Ni pairs at 4.00 Å", "energy_meV_per_magnetic_atom": -0.4}, {"order": "parallel spins", "energy_meV_per_magnetic_atom": 0}, {"order": "Cu opposed to Ni (spins opposed in all of the Cu–Ni pairs at 3.11 Å, none of the Cu–Cu pairs at 3.18 Å, all of the Cu–Ni pairs at 3.35 Å, all at 3.89 Å, none of the Cu–Cu pairs at 4.00 Å and none of the Ni–Ni pairs at 4.00 Å)", "energy_meV_per_magnetic_atom": 0.9}, {"order": "spins opposed in half of the Cu–Ni pairs at 3.11 Å, none of the Cu–Cu pairs at 3.18 Å, all of the Cu–Ni pairs at 3.35 Å, all at 3.89 Å, all of the Cu–Cu pairs at 4.00 Å and all of the Ni–Ni pairs at 4.00 Å", "energy_meV_per_magnetic_atom": 34}]}, "ground_state": {"method": "r²SCAN+U", "program": "dft", "energy_above_hull_meV_per_atom": 130}, "notes_on_the_results": {"notes": ["By their coarse meshes of k-points, the list's energies can be several meV off.", "The polarisation is averaged over about 0.1 eV, and is negative since it favours the minority spin.", "The lowest calculated mixture of competing phases rests on the fitted energy of Cu, with which that metal's compounds are usually off by 0.1 eV for each of its atoms, and seldom by over 0.3. Alloys and other metal-rich compounds of Cu are left out in r²SCAN+U, and one of them might lower the mixture.", "The magnetic order is undecided, since the lowest states are too close to rank with confidence. One of them has a net moment of 2.0 μB per formula unit, and the values are for another. The pairs that F bridges at over 140° are Cu–F–Ni at 3.89 Å (144°); Cu–F–Cu at 4.00 Å (161°); and Ni–F–Ni at 4.00 Å (155°).", "This is the lowest state found from 24 collinear starts. The list's distances and energies, per Cu or Ni atom, are from rougher runs with fewer k-points, on the structure relaxed from parallel spins. The differences below zero are too small for those runs to tell, and the lowest had no final run. The list leaves out further states, from −0.4 up.", "The electrons with a U may settle in several states, and this is the lowest that a search found in this cell.", "It is a half-metal, with its gap in the majority spin.", "The crystal comes out as a metal with its U, which suits insulators: a U favours moments, and an order of charges or orbitals that would open a gap can be missed."]}}